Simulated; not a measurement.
{"formula": "WB2", "space_group": "P6_3/mmc", "property": "surface energy and work function", "of": {"face": "(1 0 -1 0)", "terminations": ["2 B, with W2B3 at 0.87 Å beneath it as cut", "W2B3, with W2B3 at 0.87 Å beneath it as cut"]}, "method": {"name": "r²SCAN on a slab", "program": "dft", "known_error": "In our r²SCAN tests, work functions were 0.2 eV too low on average and up to 0.7 (37 faces of 16 crystals), and five elements' mean surface energies within 21% of measurement; compounds' are untested."}, "notes": ["The surface stress is rough: in our test on one face of a metal, it went from 0.8 to 1.9 N/m with the mesh and the thickness.", "The cut breaks 33.3 W–B (2.34 to 2.36 Å), 19.0 W–W (3.01 Å) and 11.9 B–B (1.74 to 1.86 Å) bonds per nm², for the two new faces together.", "The slab's two sides differ, so its energy and stress are their means, and any pair of numbers is in the order of the terminations.", "The slab is bare and stoichiometric. A learned potential (PET-OMat) chose its cut and starting positions, from which r²SCAN relaxed it, with its middle held. A reconstruction may have been missed, and no other thickness was tried.", "The values leave out spin–orbit coupling.", "The remaining notes are on the crystal's structure and ground state.", "A real form can lie above another if it is made at high pressure or temperature. DFT can also misrank two forms, as r²SCAN puts rutile above anatase, and hcp Co above bcc."], "values": {"mean_surface_energy_J_per_m2": 3.06, "work_function_eV": [5.08, 4.69], "mean_tensile_surface_stress_averaged_over_directions_N_per_m": 1.9, "outer_atoms_move_out_from_slab_middle_A": [{"B": -0.08}, {"W": -0.2, "B": {"least": -0.25, "greatest": -0.05}}]}, "structure": {"cell": {"a": 3.012, "c": 13.95}, "sites": [["W", "4f", "1/3", "2/3", 0.6355], ["B", "2b", 0, 0, 0.25], ["B", "2c", "1/3", "2/3", 0.25], ["B", "4f", "1/3", "2/3", 0.0233]], "relaxed_in": "r²SCAN", "starting_structure": "a measured one from the Crystallography Open Database", "slab": {"atoms": 48, "thickness_A": 10.4, "surface_cell": {"a": 3.01, "b": 13.95, "gamma": 90.0}}}, "ground_state": {"method": "r²SCAN", "program": "dft", "energy_above_hull_meV_per_atom": 34, "magnetic_order": "none"}, "notes_on_the_results": {"notes": ["Another cut of this face gives 2.85 J/m².", "The remaining notes are on the crystal's structure and ground state.", "The crystal lies 34 meV per atom above another structure of this formula, one from our own calculations in space group P6_3/mmc too but with its atoms arranged differently."]}, "run_times": {"this_property": ["The learned potential PET-OMat, screening and relaxations of candidate slabs, 4 runs: from 29 s (at most 112 atoms, 1 face) to 3.6 min (at most 112 atoms, 13 faces) on 16 vCPUs (AMD EPYC), summing to 6.2 min.", "r²SCAN relaxation in a fixed cell, 4 runs (cell with vacuum): from 9 s (12 atoms, 144 k-points, 4 steps) to 11 min (96 atoms, 18 k-points, 7 steps) on 16 vCPUs (AMD EPYC), summing to 18 min.", "r²SCAN single point, 4 runs: from 57 s (24 atoms, 900 k-points) to 3.9 min (96 atoms, 36 k-points, cell with vacuum) on 16 vCPUs, summing to 7.3 min.", "r²SCAN single point, 4 runs (12 atoms): from 9 s (1,620 k-points) to 85 s (1,944 k-points) on 4 vCPUs (AMD EPYC), summing to 2.6 min.", "Together these used 8.4 vCPU-hours.", "These runs were for 4 cuts of its faces together."]}}